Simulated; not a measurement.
{"material": "Fm-3m Ir(111) on P6₄22 TaSi₂(0001)", "family": "joints between two conductors", "design": {"substrate": "TaSi2", "film": "Ir", "fit": 1}, "method": "One abrupt interface between two stoichiometric slabs in vacuum, at 0 K, with the film strained to the substrate. Indices are on the axes of each space group's standard setting. Each crystal was relaxed beforehand in r²SCAN+rVV10 in VASP. The learned potential PET-MAD ranked its faces and endings, and with D3 chose the arrangement, and but for magnetic metals and some other magnets set the film's thinning and inner displacements and each slab's far face, which DFT holds as they are. r²SCAN+rVV10 in our DFT code (PAW, 480 eV, dipole correction) relaxed up to 6 Å on each side of the interface, and the same atoms of each slab alone, for up to three pairs of endings. The values are those of the pair with the highest work of separation less the cost of its two cuts, which is the potential's less what the bare slabs gain in DFT.", "check_against_measurements": {"summary": "The works were compared with published values for 30 pairs. The 6 pairs of solid elements, whose values rest on estimated surface energies, were 0.27 J/m² off (root mean square), but the 24 of a metal on a carbide, nitride or boride, mostly measured as liquid drops and then raised by 28% (the median by which the solid metals' calculated surface energies exceed their liquids' measured surface tensions), were 1.3 J/m² too high on average, and their differences hardly beat predicting none (1.15 against 1.26 J/m²). The work functions of 41 faces, nearly all of elements, were 0.31 eV off, and 0.11 eV too low on average. Works between other compounds, and the distance, are unchecked. About a fifth of the library was added after this comparison: most of its magnets, ordered alloys and semimetals, every crystal of over 24 atoms, and those with Pr, Nd or a noble gas.", "properties": {"work of separation": {"bar": "missed, with an error in a change of 1.18 J/m², against a bar of 0.45 and 1.44 for predicting no change", "least_change_taken_as_resolved": "1.45 J/m²"}, "contact potential": {"bar": "missed, with an error in a change of 0.41 eV, against a bar of 0.30 and 0.82 for predicting no change", "least_change_taken_as_resolved": "0.45 eV"}}}, "warnings": ["Nothing tests how far the two crystals would react in time, or whether this interface could be grown. Other faces, endings or oxygen contents can give very different values."], "substrate": {"formula": "TaSi2", "space_group": "P6_422", "lattice_lengths_A": [4.767, 4.767, 6.553], "face": "(0001)", "cells_in_the_ending": 1, "outer_planes_before_relaxing": "TaSi₂, TaSi₂ at 2.2 Å", "on_the_relaxed_bare_face": "each element's outermost atom lies at a depth of 0.0 Å for Si and 0.2 Å for Ta", "bare_work_function_eV": 4.25}, "film": {"formula": "Ir", "space_group": "Fm-3m", "lattice_lengths_A": [3.833, 3.833, 3.833], "face": "(111)", "cells_in_the_ending": 1, "outer_planes_before_relaxing": "Ir, Ir at 2.2 Å", "note": "The lattice lengths are the unstrained crystal's, and the bare levels the strained film's.", "bare_work_function_eV": 5.59}, "fit": "3 cells of Ir(111) on 1 of TaSi₂(0001), with [11-2] along [11-20], in 19.7 Å² and 36 atoms; the film is strained by +1.6% and +1.6% in the plane and −0.6% along its normal", "values": {"work_of_separation_J_per_m2": 5.99, "shortest_distance_across_A": 2.35, "contact_potential_eV": 1.34}, "standard_errors": {}, "definitions": {"work_of_separation_J_per_m2": "The energy to part the interface into two relaxed slabs, with the film still strained.", "shortest_distance_across_A": "The shortest distance between an atom of the substrate and one of the film.", "contact_potential_eV": "The film's work function less the substrate's, on the bare faces that join."}, "search": ["the learned potential PET-MAD, with D3's dispersion, relaxed 32 placings, and has a work of separation of 5.78 J/m² for this one", "TaSi₂ ends, before relaxing and in one cell of its face, in TaSi₂, TaSi₂ at 2.2 Å"], "other_endings": [], "bonding": "shortest distance across 2.35 Å (Ir–Si, the film's atom first); contacts within 1.17 times their covalent radii and 0.7 Å of both atoms' shortest: Ir–Si 20.3 per nm² at 2.35–2.52 Å, Ir–Ta 10.2 per nm² at 2.65–2.66 Å", "structure": {"cell_A": [[4.767, 0.0, 0.0], [-2.384, 4.129, 0.0], [0.0, 0.0, 38.4]], "symbols": "Ta Si Si Ta Si Si Ta Si Si Ta Si Si Ta Si Si Ta Si Si Ir Ir Ir Ir Ir Ir Ir Ir Ir Ir Ir Ir Ir Ir Ir Ir Ir Ir", "substrate_atoms": 18, "positions_from_the_learned_potential_A": [[1.19, 2.06, 7.32], [-1.23, 3.4, 7.21], [3.61, 0.73, 7.21], [2.38, 0.0, 9.41], [2.39, 2.82, 9.41], [-0.0, 1.31, 9.41], [3.58, 2.06, 11.58], [1.24, 3.47, 11.58], [1.14, 0.67, 11.58], [1.19, 2.06, 13.76], [-1.25, 3.47, 13.75], [3.63, 0.66, 13.75], [2.38, 0.0, 15.94], [2.38, 2.83, 15.91], [0.0, 1.3, 15.91], [3.57, 2.07, 18.05], [1.14, 3.32, 18.12], [1.24, 0.81, 18.12], [0.81, 1.34, 31.19], [-0.78, 4.1, 29.05], [2.4, 1.35, 26.86], [0.81, 1.34, 24.64], [-0.79, 4.07, 22.47], [2.36, 1.38, 20.31], [3.19, 2.72, 31.19], [3.99, 1.34, 29.05], [0.02, 2.72, 26.86], [3.2, 2.71, 24.66], [4.01, 1.31, 22.45], [0.01, 2.78, 20.31], [0.81, 4.09, 31.19], [1.61, 2.72, 29.05], [2.4, 4.1, 26.86], [0.81, 4.09, 24.64], [1.63, 2.72, 22.48], [-0.01, 0.02, 19.95]], "relaxed_positions_A": [[1.19, 2.06, 7.32], [-1.23, 3.4, 7.21], [3.61, 0.73, 7.21], [2.38, 0.0, 9.41], [2.39, 2.82, 9.41], [-0.0, 1.31, 9.41], [3.58, 2.06, 11.58], [1.24, 3.47, 11.58], [1.14, 0.67, 11.58], [1.19, 2.07, 13.78], [-1.25, 3.47, 13.76], [3.63, 0.66, 13.77], [2.38, 0.01, 15.97], [2.39, 2.85, 15.94], [-0.01, 1.29, 15.94], [3.57, 2.07, 18.09], [1.14, 3.34, 18.17], [1.24, 0.81, 18.17], [0.81, 1.33, 31.22], [-0.78, 4.08, 29.08], [2.4, 1.33, 26.9], [0.82, 1.33, 24.69], [-0.8, 4.07, 22.52], [2.37, 1.36, 20.35], [3.19, 2.7, 31.22], [3.99, 1.33, 29.08], [0.02, 2.71, 26.9], [3.2, 2.7, 24.7], [4.0, 1.31, 22.51], [0.02, 2.77, 20.35], [0.81, 4.08, 31.22], [1.61, 2.71, 29.08], [2.4, 4.08, 26.9], [0.81, 4.08, 24.69], [1.63, 2.72, 22.53], [0.01, 0.0, 20.0]], "largest_force_eV_per_A": 0.018}, "run_times": ["structure search with the learned potential PET-MAD and D3 (36 atoms): 83 s on 16 vCPUs (AMD EPYC).", "r²SCAN+rVV10 relaxation of a slab in our DFT code, 3 runs (18 to 36 atoms): 19 to 81 s each on 16 vCPUs (AMD EPYC, Intel Xeon).", "r²SCAN+rVV10 single point of a slab in our DFT code, 3 runs (18 to 36 atoms): 18 to 77 s each on 16 vCPUs (AMD EPYC, Intel Xeon)."]}